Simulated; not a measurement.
{"formula": "Pb3Bi2S6", "space_group": "Cmcm", "property": "the elastic constants, and the bulk, shear and Young's moduli", "method": {"name": "small strains, starting from the crystal as relaxed in revTPSS", "program": "VASP 6.6.1", "run_in": "revTPSS", "as_run": ["VASP strained the relaxed crystal, in revTPSS."], "in_general": "The cell is strained slightly along each independent direction, its atoms are relaxed, and the elastic constants are read from the stresses, in the ground state's own method and magnetic order. The moduli are Hill's means for a dense polycrystal at 0 K. They say how a perfect crystal gives at first, and nothing of when it yields or breaks. Our DFT code, VASP or ABINIT gives the forces and stresses, and our own scripts fit the constants to them. Outside our DFT code they also relax the atoms, and they correct VASP's stress for its cutoff.", "caveats": ["The real crystal has Pb and Bi mixed almost equally on two sites. This is an ordered model of it, with Bi on the one that it seems to prefer."]}, "notes": ["VASP strained the relaxed crystal, in revTPSS."], "structure": {"cell": {"a": 4.097, "b": 13.4, "c": 20.788}, "sites": [["Pb", "4c", 0, 0.1811, 0.25], ["Bi", "8f", 0, 0.0829, 0.6335], ["Pb", "8f", 0, 0.3554, 0.5457], ["S", "4a", 0, 0, 0], ["S", "4c", 0, 0.8299, 0.25], ["S", "8f", 0, 0.2749, 0.1052], ["S", "8f", 0, 0.448, 0.6644]], "relaxed_in": "revTPSS", "starting_structure": "a guess, made by exchanging Pb and Bi on two sites of an entry of the Crystallography Open Database"}, "values": {"bulk_modulus_in_GPa": 52, "shear_modulus_in_GPa": 21, "Young's_modulus_in_GPa": 56}, "notes_on_the_results": {"notes": ["Elastic constants in GPa (atoms relaxed under strains of about 1%, x along a and y in the plane of a and b): C₁₁ = 90.6, C₁₂ = 40.1, C₁₃ = 31.5, C₂₂ = 66.8, C₂₃ = 38.0, C₃₃ = 91.6, C₄₄ = 10.8, C₅₅ = 20.3, C₆₆ = 38.8.", "A polycrystal, by Hill's mean: bulk modulus 51.7 GPa, shear modulus 21.2 GPa, Young's modulus 55.9 GPa, Poisson's ratio 0.32."]}, "run_times": {"this_calculation": ["The learned potential PET-OMat, finite-difference Hessian to precondition DFT's relaxation, 7 runs (22 atoms): 11 to 17 s each on 4 vCPUs (Intel Xeon), summing to 1.7 min.", "VASP, revTPSS relaxation in a fixed cell for the elastic constants, 6 runs (22 atoms, 90 k-points): from 13 min (3 steps) to 27 min (4 steps) on 32 vCPUs (AMD EPYC), summing to 2.0 h.", "VASP, revTPSS relaxation in a fixed cell for the elastic constants (22 atoms, 90 k-points, 2 steps): 15 min on 16 vCPUs (AMD EPYC).", "VASP, revTPSS single point for the elastic constants (22 atoms, 90 k-points): 13 min on 16 vCPUs (AMD EPYC).", "Together these used 71 vCPU-hours."]}}